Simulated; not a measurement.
{"material": "amorphous SiO₂/largely crystalline HfO₂ with an oxide layer of 75% Y and 25% Ta", "family": "dipole layers between amorphous silica and largely crystalline hafnia", "design": {"dopant": "Y", "codopant": "Ta", "share": 25}, "added_cations_1e14_per_cm2": {"Ta": 1.81, "Y": 5.44}, "method": "Learned potentials made this structure. NEP89 quenched the two films, and PET-MAD relaxed them, and then, with every mass set to 25 u, melted the middle of the stack at 5000 K, held it at 3200 K for 4.5 ps, cooled it to 1400 K in 9 ps and then to 100 K, and relaxed it. r²SCAN at 500 eV (PAW, Γ point, dipole correction) then relaxed it for up to 12 steps, towards 0.12 eV/Å. Atoms tagged 0 stayed where the potentials put them, and those tagged 2 moved as one body. The undoped stacks' and crystalline oxides' values were calculated beforehand in the DFT code, with the same PAW files. A threshold shift is the vacuum step of a blank, which is the same stack with a layer of HfO₂, less this stack's.", "check_against_measurements": "This method missed its check: for six elements, differences between mean shifts were 0.32 V off, where 0.25 was allowed and predicting no change gives 0.44. That supports a large change's direction, and not its size. The other quantities are unchecked. Measured with Y alone, in other stacks: −0.14 V for 0.1 nm of its oxide, and −0.22 V for 0.7 nm (Zheng et al., IEEE Transactions on Electron Devices, 2022).", "limits": "There is no silicon channel, gate metal or fixed charge, and the layer was put at the interface by hand. The potentials have no explicit long-range electrostatics. PET-MAD's energies favour large dipoles more than r²SCAN's do, so it probably exaggerates differences between layers. The slab's free faces can set its gap. The melt's height is fixed by an assumed volume for each oxide, which the added thickness mostly repeats.", "note": "This is one small glass. Its step scatters from glass to glass by 0.6 to 1.2 V, depending on the layer, so only the mean of many is a prediction. A state's shares are as the DFT code divides it among the atoms, and another division would give other shares.", "zero_of_the_shifts": "The blank only adds HfO₂ to HfO₂, which should shift nothing, yet its vacuum step lies 0.26 ± 0.05 V from that of the stack with no layer, for an unknown cause. So the zero of these shifts is unsure by about that much, and those from the blank were mostly more negative than the measured ones. This layer's mean shift is negative from the blank and positive from the stack with no layer, so the calculation doesn't show which way it moves a threshold.", "threshold_shift_of_all_cells_V": {"mean": -0.205, "standard_error": 0.072, "cells": 128, "mean_from_the_stack_with_no_layer": 0.06}, "r2SCAN": {"vacuum_step_hafnia_less_silica_eV": 0.158, "slab_gap_eV": 3.56, "highest_filled_state_shares": {"O": 0.96, "Si": 0.0, "Hf": 0.04, "Ta": 0.0, "Y": 0.0}, "lowest_empty_state_shares": {"O": 0.47, "Si": 0.04, "Hf": 0.07, "Ta": 0.21, "Y": 0.21}, "threshold_shift_V": -1.651, "largest_force_left_eV_per_angstrom": 0.082, "dopants": {"Ta": {"effective_coordination_number": 4.94, "oxygen_bond_angstrom": 1.942, "share_of_its_oxygens_on_Si": 0.18, "share_of_its_oxygens_on_Hf": 0.73}, "Y": {"effective_coordination_number": 5.05, "oxygen_bond_angstrom": 2.259, "share_of_its_oxygens_on_Si": 0.39, "share_of_its_oxygens_on_Hf": 0.52}}, "Si_O_Si_bridges": 43, "oxygens_on_one_Si": 10, "O_O_bonds": 0}, "HSE06_on_that_structure": {"vacuum_step_hafnia_less_silica_eV": 0.078, "slab_gap_eV": 4.643}, "structure_from_the_learned_potentials": {"cell_angstrom": [10.5, 10.5, 29.0], "elements": "O Si Si O O Si Si O O Si O O Si O O O O O Si O O O O O O O O O Si O O Si O O O Si Si O O O Si O O O Si O O Si O O Si Si Si O Si O O O O Si O O Si Si Si O Si Si O O O O Hf Hf O Hf Hf O O O Hf Hf O O O O O O O O O O Hf O O O Hf Hf Hf O O O O O O Hf O Hf O O O O O O O O O Hf Hf Hf O O O Hf O O O Hf O O Hf Hf Hf O O Hf O O Hf O O Hf O Hf Ta O O O O O O O O O O Ta Y Y O O O O Y Y Y Y", "tags": "1000101111101001001100001010101011101111000010000101110001101010001001101211121122121222121222211212211122211212112222212111111212112122221111221111111111111111111111", "positions_angstrom": [[0.766, 8.224, 9.786], [2.773, 7.508, 6.003], [5.548, 6.995, 6.807], [3.584, 1.217, 7.748], [2.761, 1.702, 10.329], [3.217, 6.475, 8.513], [10.157, 4.651, 10.462], [2.851, 2.727, 12.935], [4.916, 8.527, 12.115], [4.862, 10.017, 11.589], [7.707, 2.612, 9.153], [2.497, 7.604, 7.602], [2.582, 1.474, 11.942], [8.548, 8.969, 5.845], [0.393, 4.509, 6.581], [4.863, 9.146, 18.992], [6.854, 7.806, 7.319], [10.115, 5.268, 8.944], [3.982, 1.216, 9.344], [3.692, 0.358, 12.418], [9.142, 8.653, 8.415], [6.147, 5.694, 6.045], [2.276, 0.732, 5.615], [8.913, 0.657, 7.382], [10.39, 3.0, 10.548], [10.33, 0.14, 5.237], [0.998, 1.1, 12.041], [8.212, 4.478, 7.288], [10.308, 1.372, 10.958], [4.796, 1.503, 5.465], [8.844, 4.992, 11.359], [2.027, 4.667, 6.535], [2.94, 6.73, 10.082], [8.314, 8.789, 11.497], [5.146, 2.254, 9.76], [0.05, 9.358, 8.835], [6.22, 3.346, 9.314], [4.491, 10.285, 9.995], [6.388, 0.192, 11.963], [1.85, 7.868, 12.155], [6.69, 4.342, 6.746], [7.545, 0.778, 5.121], [4.416, 7.71, 5.85], [2.776, 3.269, 6.125], [7.832, 10.264, 11.18], [5.593, 3.934, 7.888], [2.401, 5.958, 5.567], [9.656, 5.201, 7.397], [9.346, 6.672, 6.786], [10.404, 0.265, 9.742], [8.824, 0.057, 5.85], [2.773, 3.657, 14.261], [1.647, 8.004, 13.783], [3.128, 7.661, 14.428], [1.202, 10.078, 5.943], [2.55, 5.073, 8.023], [4.798, 6.534, 8.167], [0.753, 5.718, 11.087], [7.195, 3.357, 12.773], [6.364, 1.635, 5.878], [6.4, 4.472, 10.456], [6.475, 1.238, 7.461], [7.298, 4.643, 11.837], [3.366, 1.736, 6.232], [7.773, 1.135, 8.444], [0.888, 9.844, 7.533], [1.502, 7.146, 10.755], [8.456, 7.984, 7.111], [6.737, 3.186, 5.633], [3.278, 2.873, 15.7], [7.557, 0.042, 9.601], [1.851, 8.677, 5.349], [6.533, 8.505, 18.07], [4.57, 2.168, 23.453], [5.016, 4.514, 17.211], [5.189, 2.383, 16.827], [1.09, 5.448, 19.225], [2.819, 1.019, 23.877], [2.754, 4.774, 20.167], [8.2, 7.646, 19.39], [2.817, 10.085, 22.35], [6.323, 10.083, 22.348], [2.816, 0.004, 20.134], [4.57, 3.42, 21.871], [1.094, 9.812, 18.442], [6.322, 8.711, 23.818], [9.82, 8.71, 23.829], [8.081, 8.672, 21.866], [4.602, 2.71, 18.978], [2.818, 6.272, 23.878], [6.318, 0.22, 20.281], [4.57, 0.696, 22.062], [9.818, 4.83, 22.354], [8.07, 5.948, 22.058], [6.321, 1.018, 23.876], [0.378, 7.01, 14.119], [9.965, 8.386, 18.566], [4.57, 7.418, 23.45], [4.583, 0.759, 19.483], [1.062, 8.672, 21.866], [8.072, 3.422, 21.869], [10.052, 8.524, 16.603], [1.248, 7.408, 19.402], [3.912, 6.611, 18.615], [1.069, 0.699, 22.061], [2.816, 4.831, 22.356], [4.568, 5.945, 22.063], [0.931, 0.86, 19.591], [6.36, 5.071, 20.133], [6.321, 3.46, 23.824], [5.783, 8.837, 16.326], [8.072, 0.699, 22.058], [9.552, 1.818, 18.756], [9.868, 4.898, 20.164], [1.069, 3.421, 21.874], [2.816, 8.711, 23.818], [6.32, 6.27, 23.877], [8.072, 2.166, 23.451], [6.32, 4.832, 22.353], [8.174, 5.667, 19.328], [4.571, 8.67, 21.866], [2.926, 8.378, 16.929], [6.888, 1.684, 18.026], [8.513, 2.509, 17.077], [9.803, 10.175, 20.214], [8.159, 9.775, 18.158], [7.936, 4.378, 17.752], [8.071, 7.418, 23.449], [5.415, 1.152, 15.172], [9.816, 3.458, 23.828], [10.089, 10.032, 15.331], [2.931, 8.472, 18.837], [1.066, 7.419, 23.45], [3.587, 4.999, 14.06], [9.817, 6.266, 23.878], [9.82, 10.08, 22.351], [9.82, 1.015, 23.879], [1.067, 5.947, 22.062], [4.582, 4.741, 19.303], [6.843, 6.044, 12.55], [8.713, 9.298, 14.181], [8.111, 0.655, 19.574], [2.82, 3.461, 23.829], [1.069, 2.165, 23.456], [6.884, 5.279, 16.175], [1.256, 9.493, 14.288], [0.942, 1.144, 16.026], [8.385, 5.861, 15.188], [8.871, 0.984, 11.699], [10.197, 3.597, 16.7], [4.158, 0.694, 17.479], [6.778, 6.542, 17.64], [5.614, 6.223, 15.16], [1.819, 5.114, 17.287], [1.269, 3.942, 14.81], [1.422, 2.785, 16.608], [10.477, 5.754, 15.945], [4.074, 9.873, 15.678], [6.89, 3.289, 15.744], [1.682, 2.376, 18.452], [8.776, 1.243, 15.507], [9.923, 6.31, 18.034], [3.666, 6.287, 16.383], [8.663, 7.448, 13.176], [4.75, 6.629, 13.104], [7.173, 1.585, 13.967]]}, "structure_after_r2SCAN": {"cell_angstrom": [10.5, 10.5, 29.0], "elements": "O Si Si O O Si Si O O Si O O Si O O O O O Si O O O O O O O O O Si O O Si O O O Si Si O O O Si O O O Si O O Si O O Si Si Si O Si O O O O Si O O Si Si Si O Si Si O O O O Hf Hf O Hf Hf O O O Hf Hf O O O O O O O O O O Hf O O O Hf Hf Hf O O O O O O Hf O Hf O O O O O O O O O Hf Hf Hf O O O Hf O O O Hf O O Hf Hf Hf O O Hf O O Hf O O Hf O Hf Ta O O O O O O O O O O Ta Y Y O O O O Y Y Y Y", "tags": "1000101111101001001100001010101011101111000010000101110001101010001001101211121122121222121222211212211122211212112222212111111212112122221111221111111111111111111111", "positions_angstrom": [[0.758, 8.164, 9.674], [2.773, 7.508, 6.003], [5.548, 6.995, 6.807], [3.584, 1.217, 7.748], [2.694, 1.712, 10.236], [3.217, 6.475, 8.513], [10.146, 4.656, 10.458], [2.749, 2.834, 12.718], [4.88, 8.604, 12.018], [4.821, 10.089, 11.52], [7.697, 2.608, 9.152], [2.497, 7.604, 7.602], [2.51, 1.51, 11.845], [8.548, 8.969, 5.845], [0.393, 4.509, 6.581], [4.565, 9.288, 18.56], [6.854, 7.806, 7.319], [10.115, 5.268, 8.944], [3.966, 1.254, 9.324], [3.636, 0.417, 12.349], [9.142, 8.653, 8.415], [6.147, 5.694, 6.045], [2.276, 0.732, 5.615], [8.913, 0.657, 7.382], [10.369, 3.006, 10.51], [10.33, 0.14, 5.237], [0.945, 1.1, 11.991], [8.212, 4.478, 7.288], [10.264, 1.386, 10.916], [4.796, 1.503, 5.465], [8.831, 5.025, 11.316], [2.027, 4.667, 6.535], [2.939, 6.719, 10.083], [8.242, 8.797, 11.368], [5.114, 2.297, 9.78], [0.05, 9.358, 8.835], [6.215, 3.354, 9.305], [4.465, 10.319, 9.932], [6.338, 0.247, 11.879], [1.755, 8.004, 11.996], [6.69, 4.342, 6.746], [7.545, 0.778, 5.121], [4.416, 7.71, 5.85], [2.776, 3.269, 6.125], [7.784, 10.284, 11.13], [5.593, 3.934, 7.888], [2.401, 5.958, 5.567], [9.656, 5.201, 7.397], [9.346, 6.672, 6.786], [10.391, 0.255, 9.723], [8.824, 0.057, 5.85], [2.552, 3.82, 13.988], [1.498, 8.143, 13.605], [2.987, 7.774, 14.181], [1.202, 10.078, 5.943], [2.55, 5.073, 8.023], [4.798, 6.534, 8.167], [0.776, 5.691, 11.066], [7.114, 3.42, 12.617], [6.364, 1.635, 5.878], [6.397, 4.56, 10.342], [6.475, 1.238, 7.461], [7.263, 4.731, 11.74], [3.366, 1.736, 6.232], [7.773, 1.135, 8.444], [0.888, 9.844, 7.533], [1.463, 7.133, 10.696], [8.456, 7.984, 7.111], [6.737, 3.186, 5.633], [3.059, 3.08, 15.425], [7.506, 0.03, 9.552], [1.851, 8.677, 5.349], [6.262, 8.689, 17.677], [4.248, 2.222, 23.019], [4.788, 4.657, 16.885], [4.952, 2.514, 16.509], [0.769, 5.61, 18.902], [2.497, 1.074, 23.443], [2.432, 4.875, 19.774], [7.91, 7.83, 19.018], [2.495, 10.139, 21.916], [6.0, 10.138, 21.914], [2.498, 0.071, 19.71], [4.248, 3.475, 21.437], [0.746, 10.002, 17.974], [6.0, 8.765, 23.384], [9.498, 8.764, 23.395], [7.759, 8.727, 21.432], [4.292, 2.83, 18.608], [2.496, 6.326, 23.444], [6.011, 0.263, 19.853], [4.248, 0.75, 21.628], [9.495, 4.884, 21.92], [7.747, 6.003, 21.624], [5.999, 1.073, 23.442], [0.19, 7.185, 13.884], [9.675, 8.532, 18.197], [4.247, 7.472, 23.016], [4.27, 0.877, 19.116], [0.74, 8.726, 21.432], [7.75, 3.477, 21.435], [9.752, 8.602, 16.224], [0.952, 7.57, 19.014], [3.621, 6.748, 18.283], [0.747, 0.754, 21.627], [2.494, 4.886, 21.922], [4.246, 6.0, 21.629], [0.613, 0.976, 19.222], [6.048, 5.164, 19.744], [5.999, 3.514, 23.39], [5.522, 8.961, 15.924], [7.75, 0.753, 21.624], [9.281, 1.967, 18.481], [9.543, 5.01, 19.778], [0.746, 3.475, 21.44], [2.493, 8.766, 23.384], [5.997, 6.325, 23.443], [7.75, 2.22, 23.018], [5.997, 4.887, 21.919], [7.853, 5.857, 19.026], [4.249, 8.725, 21.432], [2.641, 8.522, 16.574], [6.621, 1.851, 17.735], [8.269, 2.7, 16.84], [9.499, 10.245, 19.799], [7.886, 9.949, 17.744], [7.679, 4.553, 17.467], [7.749, 7.472, 23.015], [5.208, 1.281, 14.873], [9.493, 3.512, 23.394], [9.937, 10.228, 15.124], [2.644, 8.608, 18.468], [0.744, 7.473, 23.017], [3.341, 5.161, 13.746], [9.494, 6.321, 23.445], [9.498, 10.134, 21.918], [9.497, 1.069, 23.445], [0.745, 6.001, 21.629], [4.269, 4.858, 18.94], [6.762, 6.135, 12.388], [8.548, 9.636, 13.896], [7.804, 0.776, 19.225], [2.497, 3.515, 23.395], [0.747, 2.22, 23.022], [6.638, 5.404, 15.904], [1.145, 9.635, 14.116], [0.781, 1.339, 15.648], [8.152, 6.028, 14.942], [8.815, 1.014, 11.61], [9.957, 3.737, 16.377], [3.884, 0.838, 17.104], [6.484, 6.708, 17.32], [5.388, 6.333, 14.848], [1.562, 5.243, 16.97], [1.032, 4.089, 14.47], [1.201, 2.97, 16.314], [10.244, 5.886, 15.668], [3.799, 10.018, 15.292], [6.676, 3.425, 15.468], [1.41, 2.498, 18.133], [8.608, 1.385, 15.35], [9.63, 6.446, 17.713], [3.443, 6.449, 16.06], [8.461, 7.626, 13.149], [4.606, 6.667, 12.821], [7.051, 1.629, 13.8]]}, "run_times": ["melt and quench of 2 cells with the learned potential PET-MAD, 64 runs (166 atoms): 3,038 to 5,411 s each on 4 vCPUs (AMD EPYC).", "r²SCAN relaxation, 128 runs (166 atoms): 117 to 782 s each on 16 vCPUs (AMD EPYC, Intel Xeon).", "HSE06 single point, 4 runs (166 atoms): 373 to 841 s each on 16 vCPUs (AMD EPYC, Intel Xeon)."]}